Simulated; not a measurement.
{"formula": "CaYIr4", "space_group": "F-43m", "property": "relaxed structure and formation energy", "method": {"name": "r²SCAN", "program": "dft", "known_error": "On alloys and other crystals with few anions or none in our tests, it missed measured formation enthalpies by 0.05 eV per atom and volumes by 1.5% on average. Its competing phases and elements may have used one too. Put on one zero, their energies agreed within 0.13 meV per atom in nine of ten, but about one magnetic run in fifty ended in another state."}, "notes": ["A learned potential took the relaxation's first steps, and DFT finished it. No distortion of lower symmetry was looked for, except any that an order of spins or orbitals brings, so the crystal may be unstable against one.", "The values with spin–orbit coupling rest on a further run, with no atom moved. All the others leave it out.", "The hull is built from a list of measured and predicted phases of these elements, in the same method. Most of those were relaxed by a learned potential and then loosely by DFT, which in a few left the potential's cell as it was.", "In our tests the cohesive energies of 22 transition metals missed by 0.4 eV per atom on average, and a compound carries its elements' errors in proportion.", "The states at the Fermi level are averaged over about 0.1 eV.", "The formation energy is relative to fcc Ca, hcp Y (ferromagnetic in r²SCAN, unlike the real metal; the moments lower that metal by about 40 meV per Y atom) and fcc Ir.", "Our list of phases has no other structure of this formula, so none was compared."], "structure": {"cell": {"a": 7.531}, "sites": [["Ca", "4a", 0, 0, 0], ["Y", "4c", 0.25, 0.25, 0.25], ["Ir", "16e", 0.6251, 0.6251, 0.6251]], "relaxed_in": "r²SCAN", "before_relaxation": {"source": "a calculated one from the Alexandria database", "space_group": "F-43m", "cell": {"a": 7.586}, "sites": [["Ca", "4a", 0, 0, 0], ["Y", "4c", 0.25, 0.25, 0.25], ["Ir", "16e", 0.6251, 0.6251, 0.6251]]}}, "values": {"formation_energy_eV_per_atom": -0.714, "energy_above_hull_meV_per_atom": 0, "cohesive_energy_eV_per_atom": 6.5, "band_gap_eV": 0.0, "states_at_fermi_level_per_eV_per_atom": 0.89, "unenhanced_sommerfeld_coefficient_mJ_per_K2_per_mol_of_atoms": 2.1, "density_g_per_cm3": 13.96, "volume_Å3_per_atom": 17.8, "magnetic_order": "none", "formation_energy_with_spin_orbit_eV_per_atom": -0.72, "band_gap_with_spin_orbit_eV": 0.0, "states_at_fermi_level_with_spin_orbit_per_eV_per_atom": 0.91, "dimensions_of_bonding": 3, "is_polar": false, "nearest_neighbours_Å": {"Ir–Ir": 2.66, "Ca–Ir": 3.12, "Y–Ir": 3.12}, "neighbours": {"Ca": "12 Ir at 3.12 Å and 4 Y at 3.26 Å", "Y": "12 Ir at 3.12 Å and 4 Ca at 3.26 Å", "Ir": "6 Ir (3 at 2.66 and 3 at 2.67 Å), 3 Ca at 3.12 Å and 3 Y at 3.12 Å [icosahedron]"}, "lowest_mixture_of_other_formulas": [{"formula": "CaY3Ir8", "space_group": "R3m", "share_of_atoms": 0.667, "formation_energy_eV_per_atom": -0.795, "structure_is_from": "Alexandria"}, {"formula": "CaIr2", "space_group": "P6_3/mmc", "share_of_atoms": 0.333, "formation_energy_eV_per_atom": -0.545, "structure_is_by_analogy": true}], "energy_above_that_mixture_meV_per_atom": -2}, "notes_on_the_results": {"notes": ["The relaxed crystal is itself among the listed phases, one from Alexandria.", "No lower state came from starting with parallel or opposed spins."]}, "run_times": {"relaxation_and_ground_state": ["The learned potential PET-MAD, first guess at the structure, which DFT may not use (6 atoms): 9 s on 4 vCPUs (AMD EPYC).", "r²SCAN single point, 16 runs: from 6 s (6 atoms, 7×7×7 k-mesh, light settings) to 35 s (12 atoms, 256 k-points, spin-polarised, light settings) on 4 vCPUs (AMD EPYC), summing to 4.3 min.", "r²SCAN single point, 2 runs (12 atoms, 216 k-points, spin-polarised, light settings): 11 to 18 s each on 16 vCPUs (AMD EPYC).", "r²SCAN relaxation (6 atoms, 7×7×7 k-mesh, 4 steps): 11 s on 4 vCPUs (AMD EPYC).", "r²SCAN single point with band energies (6 atoms, 432 k-points, bands at 83 k-points): 15 s on 4 vCPUs (AMD EPYC).", "r²SCAN single point with density of states (6 atoms, 6×6×6 k-mesh, 12×12×12 k-mesh for the density of states): 13 s on 4 vCPUs (AMD EPYC).", "r²SCAN+SOC single point with density of states (6 atoms, 6×6×6 k-mesh, 12×12×12 k-mesh for the density of states): 12 s on 16 vCPUs (AMD EPYC).", "Together these used 31 vCPU-minutes."]}}